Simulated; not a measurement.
{"formula": "NbW3Mo2", "space_group": "Imma", "property": "orbital make-up of the electronic states", "method": {"name": "r²SCAN, with Löwdin's projections of the states", "program": "our DFT code", "known_error": "In our tests on 61 crystals, our DFT code and VASP agreed within 0.05 eV on a centre and 1 point on a share nine times in ten, but another choice of orbitals often changes a share by 10 to 60% of itself, and typically moves a centre by 0.1 eV, or by 0.3 for an early metal's d and 0.7 for a metal's p."}, "notes": ["Our DFT code projects the states on free atoms' orbitals, made orthogonal by Löwdin's method, and our own script averages over energy, so counts and shares are approximate.", "A shell's centre is the mean energy of the middle 80% of its filled states, over all its element's atoms, and its marks are the means around their 10% and 90% points. Its count includes its share of the bonds, so a formally empty shell has one too.", "Energies are from the Fermi level, and states are counted down to −17 eV. A shell may have gaps between its marks, so its centre is a mean and needn't be a level. Weight in a distant band can pull a mark far out, and the centre too.", "Densities of states are of both spins, and are converged to about 5%, except beside narrow peaks and in dips. Those at the Fermi level are averaged over about 0.1 eV, so beside a steep edge they take in its tail.", "The rest of the states lies in shells that aren't named, such as most elements' outer s, or in no orbital, as between the atoms. Most metals' empty p shells aren't projected on, so their neighbours' counts and shares take in part of that weight.", "These states are calculated without spin–orbit coupling, which would split W 5d."], "structure": {"cell": {"a": 4.487, "b": 9.555, "c": 9.017}, "sites": [["Nb", "4e", 0, 0.25, 0.1246], ["W", "4e", 0, 0.25, 0.6256], ["W", "8h", 0, 0.0827, 0.8729], ["Mo", "8h", 0, 0.0807, 0.377]], "relaxed_in": "r²SCAN", "starting_structure": "a calculated one from the Alexandria database"}, "values": {"filled_shells": {"Nb 4d": {"electrons_per_atom": 4.2, "centre_eV": -2.57, "lower_mark_eV": -4.7, "upper_mark_eV": -0.9}, "W 5d": {"electrons_per_atom": 4.9, "centre_eV": -2.92, "lower_mark_eV": -4.9, "upper_mark_eV": -1.1}, "Mo 4d": {"electrons_per_atom": 5.2, "centre_eV": -2.71, "lower_mark_eV": -4.7, "upper_mark_eV": -1.1}}, "states_at_the_fermi_level_per_eV_per_atom": 0.4, "mean_states_per_eV_per_atom_in_ranges_from_the_fermi_level": {"−1.5 to 0 eV": 0.73, "−0.3 to 0 eV": 0.42, "0 to 0.3 eV": 0.43, "0 to 1.5 eV": 0.64}, "shares_at_the_fermi_level_percent": {"W 5d": 40, "Mo 4d": 28, "Nb 4d": 15, "the rest": 18}, "states_at_the_fermi_level_per_eV_per_atom_of_its_element": {"Nb 4d": 0.36, "W 5d": 0.31, "Mo 4d": 0.33}}, "ground_state": {"method": "r²SCAN", "program": "our DFT code", "energy_above_hull_meV_per_atom": 9, "magnetic_order": "none"}, "notes_on_the_results": {"notes": ["Within 1.5 eV of the Fermi level the density of states, per eV and atom and averaged over about 0.1 eV, is highest (1.54) at the lower end of that range. Within 1.5 eV of the Fermi level it is lowest (0.39) at −0.45 eV."]}, "run_times": {"this_property": ["Our DFT code, r²SCAN single point with density of states (12 atoms, 9×9×9 k-mesh, 16×16×16 k-mesh for the density of states): 56 s on 16 vCPUs (AMD EPYC)."]}}